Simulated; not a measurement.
{"formula": "LaPt2SnSb", "space_group": "P4/nmm", "property": "Mössbauer parameters", "of": {"nucleus": "121Sb"}, "method": {"name": "r²SCAN", "program": "dft", "known_error": "In our tests its isomer shifts missed 16 measured ones by 0.5 mm/s on average, and its quadrupole couplings missed 83 measured ones of various elements, three of them Sb's, by 10% in the median."}, "notes": ["The parameters are for atoms at rest. Velocities are for the γ ray of 37.13 keV. The coupling is eQVzz, for the ground level's tabulated quadrupole moment Q of −543 mb (Stone, IAEA, INDC(NDS)-0833, 2021).", "The isomer shift is against InSb, from the density at the nucleus by a straight line that is fitted to the measured shifts of 16 sites. In our tests that line put InSb itself at +0.47 mm/s, and not at zero. How well it ranks similar crystals hasn't been tested.", "Spin–orbit coupling is left out, which can move the gradients at and beside Pt, Sn and Sb. In our tests it moved some heavy elements' by next to nothing, and Bi's in Bi₂Se₃ by over half."], "caution": "Some of these results are doubtful; see the notes after them.", "values": {"sites": {"Sb": {"isomer_shift_mm_per_s": 2.0, "quadrupole_coupling_mm_per_s": -1.03, "Vzz_1e21_V_per_m2": 2.35, "asymmetry": 0, "Vzz_axis": "along c (towards a neighbouring Pt)"}}}, "structure": {"origin_choice": 2, "cell": {"a": 4.599, "c": 10.734}, "sites": [["La", "2c", 0.25, 0.25, 0.2373], ["Pt", "2a", 0.75, 0.25, 0], ["Pt", "2c", 0.25, 0.25, 0.6286], ["Sn", "2b", 0.75, 0.25, 0.5], ["Sb", "2c", 0.25, 0.25, 0.8709]], "relaxed_in": "r²SCAN", "starting_structure": "a calculated one from the Open Quantum Materials Database"}, "ground_state": {"method": "r²SCAN", "program": "dft", "energy_above_hull_meV_per_atom": 33, "magnetic_order": "none"}, "notes_on_the_results": {"notes": ["At Sb, a coarser mesh of k-points changes the quadrupole coupling by 0.08 mm/s.", "By Löwdin's projections, Sb's valence shell holds 1.55 s and 3.50 p electrons, of which the p orbital along the axis of Vzz holds 1.13 electrons, and the two across it 1.18 each on average. These counts move charge from anions to cations, so they compare only between sites with like neighbours, and to about 0.03 electron. In our tests an imbalance of under 0.2 electron followed the gradient poorly. In a few test crystals an s electron was worth about −19 mm/s of shift, and a p electron +1."]}, "run_times": {"this_property": ["r²SCAN single point with electric field gradients (10 atoms, 1,690 k-points): 17 s on 16 vCPUs (AMD EPYC).", "r²SCAN single point with electric field gradients (10 atoms, 784 k-points): 38 s on 4 vCPUs (AMD EPYC).", "r²SCAN single point (10 atoms, 384 k-points): 27 s on 4 vCPUs (AMD EPYC).", "Together these used 8.9 vCPU-minutes."]}}